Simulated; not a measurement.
{"formula": "GaS", "space_group": "P6_3/mmc", "property": "relaxed structure and ground state", "method": {"name": "PBEsol", "program": "VASP 6.6.1", "in_general": "The crystal is relaxed with density functional theory in VASP, a plane-wave PAW code, using PBEsol, a GGA functional, with spin. DFT starts from a learned potential's guess (PET-MAD or PET-OMat) where that lies near the starting structure, and from the starting structure too where the guess goes far. A few collinear magnetic orders are tried wherever a moment survives, and the relaxation keeps the starting symmetry unless such an order lowers it. All this is at 0 K, for perfectly ordered crystals, without zero-point energy, spin–orbit coupling, a Hubbard U or long-range dispersion forces. VASP gives the energies, forces and stresses, and our own optimiser moves the atoms and the cell, with the stress corrected for the finite cutoff."}, "values": {"volume_Å3_per_atom": 22.11, "density_g_per_cm3": 3.82, "formation_energy_eV_per_atom": -0.656, "band_gap_eV": 1.75, "least_direct_gap_eV": 1.9, "magnetic_order": "none"}, "structure": {"cell": {"a": 3.57, "c": 16.029}, "sites": [["Ga", "4f", "1/3", "2/3", 0.174], ["S", "4f", "1/3", "2/3", 0.6061]], "relaxed_in": "PBEsol", "starting_structure": "a measured one from the Crystallography Open Database", "before_relaxation": {"space_group": "P6_3/mmc", "cell": {"a": 3.585, "c": 15.5}, "sites": [["Ga", "4f", "1/3", "2/3", 0.17], ["S", "4f", "1/3", "2/3", 0.6]]}}, "measured": ["Measured at an unlisted temperature: a = 3.585 Å and c = 15.500 Å (Wyckoff, Crystal Structures, volume 1, 1963; COD 9008966). The relaxed volume is 2.5% larger. In the measured cell, the relaxed fractional coordinates put every atom within 0.10 Å of its measured place."], "notes_on_the_results": {"notes": ["Relaxed GaS: space group P6_3/mmc, 8 atoms in the primitive cell, 22.11 Å³ per atom, 3.82 g/cm³", "Neighbours: Ga has 3 S at 2.33 Å and 1 Ga at 2.44 Å [GaS₃, with angles of 100°]. S has 3 Ga at 2.33 Å.", "The strongest bonds, judged by their lengths, form layers, and the shortest contact between those is S–S at 3.98 Å.", "Formation energy: −0.656 eV per atom, from α-Ga (space group Cmce) and orthorhombic S₈ (space group Fddd).", "Magnetism: no moments survive from a start with parallel spins.", "Band gap (PBEsol): 1.75 eV, indirect, from Γ to M. The least direct gap is 1.90 eV, at Γ."]}, "run_times": {"this_calculation": ["VASP, PBEsol single point (8 atoms, 50 k-points, spin-polarised, light settings): 75 s on 16 vCPUs (AMD EPYC).", "The learned potential PET-OMat, finite-difference Hessian to precondition DFT's relaxation, 2 runs (8 atoms): 7 to 9 s each on 4 vCPUs.", "VASP, PBEsol relaxation, 2 runs (8 atoms, 4 steps): 38 s (50 k-points) and 62 s (162 k-points) on 16 vCPUs (AMD EPYC).", "VASP, PBEsol single point with band energies (8 atoms, 98 k-points, bands at 61 k-points): 30 s on 16 vCPUs (AMD EPYC).", "Together these used 56 vCPU-minutes."]}}